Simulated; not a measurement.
{"formula": "Ga2TeS2", "space_group": "I4_1md", "property": "point defect", "of": {"defect": "interstitial S"}, "method": {"name": "r²SCAN+rVV10 supercell at one k-point, searched from several starting structures in PBEsol, corrected for its size, and set against HSE06's band edges", "program": "VASP 6.6.1, with our DFT code for the band edges and the permittivity, and pydefect 0.10.1 for the correction", "known_error": "This sort of defect wasn't checked systematically, but donors' levels deeper than 0.1 eV were 0.4 eV from measured ones on average, and anion vacancies' 0.6 eV; formation energies were 0.5 eV off for Schottky and Frenkel pairs, nearly all in halides, and a like calculation of neutral oxygen vacancies was 0.8 eV off."}, "notes": ["Charges from +2 to −2 were calculated, in a supercell of 50 atoms whose images lie 10.1 Å apart. There, at one mean-value k-point, away from Γ, VASP relaxed 17 defect structures with PBEsol, and then, with r²SCAN+rVV10, the best at each charge that the defect held. A relaxation stops, often at its first step in the second functional, once it is predicted to gain under 4 meV more in the first or 8 meV in the second, and that gain is counted. One that runs out of steps may have up to 50 meV left. The size correction (after Kumagai and Oba) uses a static permittivity of 7.4 to 9.1 by axis.", "The remaining notes are on the crystal's structure and ground state.", "The gap in r²SCAN+rVV10 is typically 20 to 30% too narrow, by our tests.", "With spin–orbit coupling a gap in r²SCAN+rVV10 is usually too narrow, so it needn't be nearer the real one than the gap without."], "structure": {"cell": {"a": 7.079, "c": 10.117}, "sites": [["Ga", "8b", 0, 0.2222, 0], ["Te", "4a", 0, 0, 0.5883], ["S", "8b", 0, 0.2579, 0.2248]], "relaxed_in": "r²SCAN+rVV10", "starting_structure": "a calculated one from the Materials Project"}, "values": {"host_band_gap_eV": 3.02, "stable_charges": [1, 0, -2], "transition_levels": [{"charges": "+1/0", "above_valence_band_eV": 0.4, "below_conduction_band_eV": 2.62}, {"charges": "0/-2", "above_valence_band_eV": 2.48, "below_conduction_band_eV": 0.54}], "formation_energy_with_fermi_level_at_valence_band_top_eV": {"+2": 0.83, "+1": 0.78, "0": 1.18, "-1": 3.8, "-2": 6.14}, "formation_energy_with_fermi_level_in_mid_gap_eV": 1.18, "growth_for_these_energies": {"favours_the_defect": "most", "chemical_potentials_from_elements_at_0_K_eV": {"S": -0.63}, "in_equilibrium_with": ["elemental Te", "solid Ga₂S₃ from the Materials Project"]}, "opposite_growth": {"chemical_potentials_from_elements_at_0_K_eV": {"S": -1.07}, "in_equilibrium_with": ["solid GaS from the Materials Project", "solid GaTe from the Materials Project"], "adds_to_formation_energy_eV": 0.44}, "unpaired_electrons": {"+1": 1, "0": 0, "-2": 0}, "capture_of_a_carrier": {"charge_before": -2, "captures": "hole", "zero_phonon_line_eV": 2.34, "relaxation_energy_eV": 0.34, "mean_phonon_energy_meV": 22, "huang_rhys_factor": 15.1, "classical_barrier_to_nonradiative_capture_eV": 2.99, "emission_peak_if_radiative_eV": 2.0, "emission_width_at_300_K_eV": 0.32}}, "ground_state": {"method": "r²SCAN+rVV10", "program": "our DFT code", "energy_above_hull_meV_per_atom": 0, "magnetic_order": "none"}, "notes_on_the_results": {"notes": ["Aligned by the mean electrostatic potential, HSE06's valence-band top lies 0.30 eV below r²SCAN+rVV10's, and its conduction-band bottom 0.28 eV above r²SCAN+rVV10's, whose gap is 2.43 eV with the supercell's settings. These values leave out spin–orbit coupling, which narrows the ground state's gap by 0.12 eV. Unless it is said below, a deep level stays put while those edges move, so its depth changes by that edge's shift.", "The level (0/−2) takes more than one electron at once (negative U), and there the charge −1 lies 0.14 eV higher.", "At a charge of −2, it has 2 Ga at 2.34 Å and 1 Te at 2.77 Å, and one Te atom has moved 1.4 Å away from it. At a charge of 0, it has 1 Ga at 2.22 Å and 1 Te at 2.41 Å, and one Te atom has moved 1.0 Å away from it. At a charge of +1, with one unpaired electron and 77% of the atoms' spin on two Te, it has 1 Ga at 2.25 Å and 1 Te at 2.40 Å, and one Te atom has moved 1.1 Å away from it.", "At a charge of +2 it or the atoms near it can rearrange, but the best such structure that was found misses being stable by 0.05 eV where it comes nearest: it has 1 Ga at 2.29 Å and 1 Te at 2.38 Å, and 2 Te atoms have moved 0.9 to 1.0 Å off their sites.", "From its element at 0 K, whatever else that would form, it costs 0.63 eV less.", "At a charge of −2 the defect can capture a hole from the valence-band top, which frees 2.34 eV. The atoms then move, by 4.7 amu^½ Å in mass-weighted distance, and give 0.34 eV to phonons, so the emission peaks at 2.00 eV. Of that relaxation, 0.05 eV is the correction for the cell's size, mostly for the ions' polarisation beyond it. The motion and its forces are only those within the cell. By the forces that set off that motion, the phonons' mean energy is 22 meV, and so the Huang–Rhys factor is 15. That makes the band 0.20 eV wide at half its height in the cold, and 0.32 eV at 300 K. The two states' parabolas cross 3.0 eV up, which is the classical barrier to capture without light. Any error in HSE06's gap passes into these energies. This capture is at the level (−1/−2), 2.34 eV above the valence-band top and 0.68 eV below the conduction-band bottom. That isn't among the levels above, since the state at a charge of −1 misses being stable by 0.14 eV where it comes nearest. In that state, with one unpaired electron and 68% of the atoms' spin on one S and one Te, it has 2 Ga at 2.38 to 2.41 Å and 1 Te at 2.81 Å, and one Te atom has moved 1.2 Å away from it. Stiff modes rule the phonons' mean energy, so the Huang–Rhys factor is a lower bound. In our tests in GaN, this method's emission peaks were 0.15 to 0.9 eV too low.", "Each charge's spin was chosen at a k-point that splits degenerate levels, and in PBEsol unless another came close there, so a higher one may be the true one. Only its likeliest places were calculated, so a lower one may have been missed. Only the nearest neighbours are listed, so longer bonds may be left out. HSE06 often makes so wide a gap too narrow, by a few tenths of an eV or, in the widest, by over 2 eV, so levels may lie further from one edge or both than is given, and one just inside the true gap may be missed. The edges' error also passes into the formation energies of charged states, and of those with a shallow or localised carrier."]}, "run_times": {"this_property": ["Our DFT code, r²SCAN single point, 2 runs (10 atoms): 7 s (75 k-points) and 13 s (144 k-points) on 4 vCPUs.", "Our DFT code, r²SCAN single point with band energies, 3 runs (10 atoms, 75 k-points): from 12 s (bands at 4 k-points) to 16 s (bands at 43 k-points) on 4 vCPUs, summing to 42 s.", "Our DFT code, HSE06 single point with band energies (10 atoms, 75 k-points, bands at 2 k-points): 81 s on 16 vCPUs (AMD EPYC).", "Our DFT code, r²SCAN DFPT Γ-point phonons, permittivity and Born charges with their ground state (10 atoms, 75 k-points, further k-points of its own for the field's response): 33 s on 16 vCPUs (AMD EPYC).", "pydefect, finite-size charge corrections, 18 runs: 2 to 3 s each on 4 vCPUs (AMD EPYC), summing to 50 s.", "Its runs, timed or not, include those on the perfect crystal, and any on an element, but not those behind its hull of competing phases."]}}